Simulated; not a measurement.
{"formula": "Ti2Ru3Ge", "space_group": "Cmmm", "property": "Bader charges", "method": {"name": "r²SCAN, with Bader's analysis of the density", "program": "our DFT code", "known_error": "In our tests on over 100 crystals, our DFT code's and VASP's mean charges of an element differed by 0.01 e in the median, and by about 0.3 e at most, in perchlorates, where our DFT code's match a calculation with all the electrons."}, "notes": ["Sites are numbered by element in the order of the structure's list, and are given only where an element's atoms differ by 0.05 e or more.", "A Bader charge is not an oxidation state: in a salt it's usually smaller, and in an alloy it also counts how the atoms share the space.", "Our own script averages the atoms' charges, and gives any maximum of the density on a bond between two like atoms of a non-metal or metalloid to those atoms.", "Electrons between the atoms, as in an electride, count as an atom's unless the density has a maximum there."], "structure": {"cell": {"a": 4.26, "b": 12.854, "c": 3.077}, "sites": [["Ti", "4i", 0, 0.336, 0], ["Ru", "2c", 0.5, 0, 0.5], ["Ru", "4j", 0, 0.1664, 0.5], ["Ge", "2a", 0, 0, 0]], "relaxed_in": "r²SCAN", "starting_structure": "a calculated one from the Alexandria database"}, "values": {"mean_charges_e": {"Ti": 1.48, "Ru": -1.02, "Ge": 0.11}, "charges_of_unlike_sites_e": {"Ru1": -0.84, "Ru2": -1.11}, "mean_basin_volumes_Å3": {"Ti": 8.9, "Ru": 17.8, "Ge": 13.2}}, "ground_state": {"method": "r²SCAN", "program": "our DFT code", "energy_above_hull_meV_per_atom": 60, "magnetic_order": "none"}, "run_times": {"this_property": ["Our DFT code, r²SCAN single point with Bader charges (6 atoms, 1,080 k-points): 26 s on 4 vCPUs (AMD EPYC)."]}}